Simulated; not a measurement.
{"fragment": "Al(hfac)", "formula": "AlC5HO2F6", "covered_by": "F*, 15 in the cell, or 8.2 a nm²", "abbreviations": {"hfac": "hexafluoroacetylacetonate, C5HO2F6"}, "face": "θ-CuAl₂(001)", "about": "Part of a network of reactions for the thermal atomic layer deposition of CuAl2 on itself. The slab was cut from the crystal at rev-vdW-DF2's lattice (a = 6.044, c = 4.870 Å), and is 7.1 Å thick, with its lowest 55% of atoms held and Al outermost. In rev-vdW-DF2 it had the lowest surface energy of 29 endings of 9 low-index faces that aren't polar, each in its smallest cell, at chemical potentials midway between those of the film's equilibria with its two neighbouring solids. In rev-vdW-DF2's tests of this slab with Cl, CO and an adatom, a finer k-mesh than the energies' moved an energy of adsorption by up to 0.07 eV (5.8%), a wider cell (where the site was the same) by 0.02 eV (1.8%), and more held layers by 0.10 eV (8.0%), where the percentages are of those energies' mean size. The film is taken to be this form of the crystal, though it may grow in another, or be amorphous.", "method": "Plane-wave PAW DFT in our DFT code. rev-vdW-DF2 made the structures and vibrations, from starts that learned potentials proposed, and r²SCAN+rVV10, optB88-vdW and RPBE are single points on those structures. optB88-vdW is close kin to rev-vdW-DF2, so their agreement shows little. RPBE has no dispersion, so it binds large fragments too weakly, to the slab and to each other. A star marks what is adsorbed. Energies are electronic, with no zero-point energy unless they say so. PET-MAD ran with D3 dispersion. The slab is Al80Cu30, with its lowest 60 atoms held, in a cell of 1.83 nm² by 25 Å, with a dipole correction. Its k-mesh is 2×2 shifted for structures and 3×3 for energies, which are extrapolated from a Gaussian smearing of 0.2 eV. Each energy had a search for lower electronic states. rev-vdW-DF2's also tested for a magnet, and the other methods have spin only where it found one. In a bond or a structure the slab's atoms are marked (s) and the layer's (l), and z is from the slab's highest atom under the layer alone. Atoms count as bonded within 1.22 times the sum of their covalent radii plus 0.1 Å, and hollows of different stacking aren't told apart. Wavenumbers are with the slab held still, so by the reduced mass the stretch of a bond to one of its atoms is too low, by up to about half where that atom is much the lighter. The layer is held still too, so the stretch of a heavy atom's bond to one of its light atoms can be several times too low. The layer's copies are spectators, and whatever the equation names is added to them. Every structure has that same count, which stay whole on the slab but are arranged anew, and its energy is taken against the layer alone, as its own search arranged it, which needn't be the lowest way. What is added can squeeze the spectators into the rest of a small cell, which can cost more than on a wide face at this coverage. Only a metal atom that is added, bare or in a complex, may bond to spectators, and not if one of its ligands is their like. Any other bond to one counts as another species, and so as another step. Whether such a layer would form, or last at a process's temperature, isn't tested here.", "the_layer_alone_in_rev-vdW-DF2": {"copies_by_their_bonds": {"F to 2 Al": 11, "F to 1 Al": 4}, "it_rebuilds_the_face": "It moves atoms of the slab by up to about 1.6 Å."}, "known_errors": ["Against 9 binding energies of H, O and small molecules on Ru, Rh and Ir, derived from measurements, the mean absolute error was 0.33 eV (29% of the mean size) in rev-vdW-DF2, 0.49 (43%) in r²SCAN+rVV10, 0.33 (29%) in optB88-vdW and 0.29 (25%) in RPBE. In rev-vdW-DF2, all of them were too strong. RPBE's error is mostly that of NH₃ and two alkanes, which it binds too weakly or not at all. In rev-vdW-DF2, 7 differences between them of over 0.2 eV (0.61 on average) were 25% off, and 100% had the right sign. So rev-vdW-DF2 missed our pass mark (0.2 eV and 25%, with differences under 50% off and 85% right in sign). Trends between faces are barely tested. No measured case had a halogen, a precursor or a large ligand, or was on Mo or a compound.", "In all 26 whole reactions that were checked against tabulated enthalpies (of metal halides, carbonyls and RuO₄), all four methods put the way from the gaseous precursor to the film too far uphill, by a mean 1.6 to 1.9 eV a molecule (47% to 57% of the mean size). Their spread doesn't show this error, and how it's shared among the steps is unknown.", "That check is of clean faces. Among spectators only two values were checked, water's binding among O on Ru and CO's barrier to burning among O on Rh (with 0.44 of a layer, against the measured 0.5), and the mean absolute error was 0.18 eV (20% of the mean size) in rev-vdW-DF2, 0.33 (37%) in r²SCAN+rVV10, 0.18 (21%) in optB88-vdW and 0.27 (30%) in RPBE. These are too few for a pass.", "A lower arrangement may exist. A fragment that is no step's reactant has seldom had such a start.", "Of 161 random states and tops on covered faces, a search twice as long from another seed found one lower by over 0.1 eV for 29 (18%), by 1.12 eV at most, and only a higher one for 25. It found one for 1 of the 2 that had none.", "In 14 random cases with no spin in the narrower cells, VASP's r²SCAN+rVV10 gave the saddles' heights over their two ends within 0.008 eV of this program's on average (1.0% of their mean size), and 0.04 eV at worst."], "search": "The learned potential PET-MAD relaxed 122 starts, and then 64 changes to the lowest. Some were set aside, as one of the slab's atoms left its site (25 starts); it broke up (19 starts); a spectator rose out of contact with the slab (1 start). Another learned potential relaxed the lowest again. DFT relaxed 4 of the proposed structures.", "reaction": "Al(solid) + 2 H2O(g) + 5 CH4(g) + 6 HF(g) → Al(hfac)* + 14.5 H2(g)", "its_energy_eV": {"covered": {"rev-vdW-DF2": 7.27, "r²SCAN+rVV10": 7.48, "optB88-vdW": 6.69, "RPBE": 10.46, "range": "3.77 eV, 47% of their mean size (0.79 eV without RPBE)", "signs": "agree"}, "clean": {"rev-vdW-DF2": 6.97, "r²SCAN+rVV10": 7.55, "optB88-vdW": 6.42, "RPBE": 10.14}}, "rise_from_the_clean_face_eV": {"r²SCAN+rVV10": -0.08, "optB88-vdW": 0.27, "RPBE": 0.32, "signs": "differ"}, "in_rev-vdW-DF2": {"bonded": "Al to 4 Al and 1 Cu; O to 1 Al; Al to a spectator's F (×2)", "bonded_on_the_clean_face": "Al to 4 Al and 1 Cu; O to 1 Al (×2); C to 1 Al", "bonds_to_the_slab_Å": {"Al1–Cu(s)": [2.56], "Al1–Al(s)": [2.84, 2.87, 2.92, 3.0], "O2–Al(s)": [1.92]}, "own_bonds_Å": {"Al1–O2": 1.91, "O2–C3": 1.38, "C3–C4": 1.38, "C4–C6": 1.39, "Al1–O7": 1.78, "C6–O7": 1.33, "C6–C8": 1.51, "C8–F9": 1.37, "C8–F10": 1.36, "C8–F11": 1.35, "C3–C12": 1.5, "C12–F13": 1.36, "C12–F14": 1.35, "C12–F15": 1.37}, "bader_charge_e": "not given, as its basins were doubtful", "work_function_eV": {"the_layer_alone": 5.08, "with_it": 5.04}, "moment_of_the_cell_μB": 0.87, "to_the_nearest_spectators_Å": ["Al1–F(l) 1.83", "Al1–F(l) 1.84", "F15–F(l) 2.87"], "structure_Å": "Al1 0.00 0.00 0.70; O2 0.48 1.83 0.93; C3 0.18 2.52 2.10; C4 -0.97 2.27 2.81; H5 -1.23 2.94 3.63; C6 -1.80 1.19 2.52; O7 -1.46 0.20 1.71; C8 -3.17 1.02 3.13; F9 -4.12 0.95 2.15; F10 -3.26 -0.15 3.83; F11 -3.49 2.02 3.96; C12 1.26 3.45 2.54; F13 2.31 2.78 3.09; F14 0.82 4.34 3.45; F15 1.78 4.15 1.49; Cu(s) 0.06 0.05 -1.86; Al(s) 2.50 0.07 -0.81; Al(s) 0.11 -2.36 -0.94; Al(s) 0.10 2.36 -0.87; Al(s) -2.39 -0.06 -1.11; F(l) 1.79 -0.36 0.88; F(l) -0.31 -1.81 0.76; F(l) 2.04 7.00 1.28"}, "doubts": ["Some of these results are doubtful; see the notes after them."], "notes_on_the_results": {"doubts": ["Al(hfac)*, with the layer, moves an atom of the slab by about 1.66 Å, so it doesn't simply lie on the face as that was cut."]}, "run_times": ["a search for a fragment's layers with the learned potential PET-MAD (145 atoms): 4,170 s on 16 vCPUs (AMD EPYC).", "anneals by molecular dynamics, and relaxations with a learned potential, and not DFT (125 atoms): 111 s on one shared H100.", "relaxations with a learned potential, and not DFT, 2 runs (125 to 140 atoms): 2 s each on one shared H100.", "rev-vdW-DF2 relaxation of a slab in our DFT code, 10 runs (125 to 140 atoms): 80 to 908 s each on 16 vCPUs (AMD EPYC, Intel Xeon).", "rev-vdW-DF2 single point on a slab in our DFT code, with a search for lower electronic states, 4 runs (125 to 140 atoms): 70 to 980 s each on 16 vCPUs (AMD EPYC, Intel Xeon).", "a search for a fragment's poses with the learned potential PET-MAD (125 atoms): 984 s on 16 vCPUs (AMD EPYC).", "a search for a fragment's poses among spectators with the learned potential PET-MAD (140 atoms): 1,688 s on 16 vCPUs (AMD EPYC).", "r²SCAN+rVV10 single point on a slab in our DFT code, with a search for lower electronic states (125 atoms): 164 s on 16 vCPUs (AMD EPYC).", "optB88-vdW single point on a slab in our DFT code, with a search for lower electronic states (125 atoms): 79 s on 16 vCPUs (AMD EPYC).", "RPBE single point on a slab in our DFT code, with a search for lower electronic states (125 atoms): 144 s on 16 vCPUs (AMD EPYC).", "rev-vdW-DF2 force constants of an adsorbate by finite differences in our DFT code, 3 runs (140 atoms): 1,207 to 4,485 s each on 16 vCPUs (AMD EPYC, Intel Xeon).", "rev-vdW-DF2 single point on a slab in our DFT code, with a search for lower electronic states (140 atoms): 506 s on 32 vCPUs (Intel Xeon).", "r²SCAN+rVV10 single point on a slab in our DFT code, with a search for lower electronic states (140 atoms): 359 s on 32 vCPUs (Intel Xeon).", "optB88-vdW single point on a slab in our DFT code, with a search for lower electronic states (140 atoms): 219 s on 32 vCPUs (AMD EPYC).", "RPBE single point on a slab in our DFT code, with a search for lower electronic states (140 atoms): 166 s on 32 vCPUs (AMD EPYC)."]}